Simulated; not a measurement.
{"property": "formation energy and charge levels of a defect in a 2D semiconductor or insulator", "host": "monolayer MoTe₂ (2H)", "formula": "MoTe2", "defect": "Pd on a site of Mo beside a vacancy on a site of Te", "symbol": "Pd_Mo–v_Te", "series": ["Atoms on a site of Mo, beside a vacancy on a site of Te, in monolayer MoTe₂, with what is put in changing", "Monolayers with Pd on the site of a cation beside a vacancy on the site of an anion, with the host changing"], "method": "Plane-wave PAW DFT in our DFT code, on a free-standing monolayer that repeats only in its plane, with no symmetry and no vibrations. r²SCAN+rVV10 made 103 rough relaxations in a cell of 36 sites at one k-point, from different sites, remade bonds, random moves and net spins, and from the lowest neutral shapes among 120 relaxations in a learned potential. The search had no starts from the learned potential PET-MAD. In 3,051 other cases its starts gave a neutral form over 0.1 eV (4% of a typical gap) below the other first starts' in 1.0%, and such a form of another defect in 2.4%. That test covered only neutral states. r²SCAN+rVV10 relaxed the lowest few at each charge in the main cell of 108 sites at Γ, and HSE06, which has no dispersion here, relaxed the lowest few of those, and each charge's shape at the next. r²SCAN+rVV10 also tried HSE06's lowest. rev-vdW-DF2 relaxed only r²SCAN+rVV10's lowest, or failing that HSE06's. Each of these three functionals has its own lattice, which is held. Forces were brought under 0.025 eV/Å. The charges from −2 to +2 were tried. The screened hybrid is a single point on HSE06's structure. It is r²SCAN with a share of exact exchange that follows the sheet's calculated screening, from 5% at short range to 100% at long range. Spin–orbit coupling is only in the values that name it, which are single points with any moment along the normal. Each listed charge's lowest state in the main cell was tested by our DFT code's search for lower electronic states. A charged cell is corrected to a lone defect by our own form of the dielectric-slab correction (after Komsa and others, Phys. Rev. X 4, 031044), with r²SCAN+rVV10's static polarisabilities and the far atoms' potentials.", "lab_check_and_known_error": "This kind missed its lab check for levels, sites and ionisation energies, and passed it for the type of doping. The levels were measured by tunnelling in Mo and W dichalcogenides on substrates, while these sheets are free, and are themselves uncertain by 0.1 to 0.35 eV. With spin–orbit shifts added, HSE06's one-electron levels missed 21 measured depths by 0.30 eV on average (14% of the gap, against a mark of 10%), mostly by being shallower, and ordered 87% of clearly different pairs rightly. Its charge transition levels missed 12 by 0.29 eV (15%), the screened hybrid's by 0.27 (14%), and both ordered only 55% rightly. HSE06 had the measured type of doping in 24 of 26 cases, and the site, shape or spin in 10 of 14, some of them measured on thicker crystals, and two hosts' ionisation energies missed by 3% on average. Before doubtful measurements were set aside those were 25 of 29, 10 of 15 and, for three hosts, 6%. No formation energy was checked against a measurement. In r²SCAN+rVV10, and mostly in Mo and W dichalcogenides, a cell about twice as large moved formation energies and levels by 0.02 eV on average (under 1% of the mean energy or gap), though a shallow carrier's can move by 0.2. In that functional VASP repeated 49 formation energies to 0.02 eV on average (0.7% of their mean size), and 99 levels to under 0.01 eV (0.3% of the gap). In 59 cases from across this kind, a search with three times the starts found an HSE06 state that was over 0.1 eV lower (4% of a typical gap) at 10 of 195 charges, by up to 0.85 eV, though at none in a Mo or W dichalcogenide.", "definitions": "A defect counts as named while its guests stay near their sites and no other atom leaves its own by most of a bond. Other defects of the same atoms, such as swaps, weren't searched in full. Charge transition levels are thermodynamic, between the lowest shapes and spins found at each charge, and include the weakly screened energy of charging a sheet in vacuum. Of the band gaps, only the screened hybrid's and G₀W₀'s have that energy too, so a level just beyond another method's edge (a negative depth) can be inside a free sheet's gap. The screened hybrid's depths can be a few tenths of an eV too large, as its gap is mostly wider than G₀W₀'s and lacks spin–orbit coupling. A substrate or a dielectric would narrow the gap, and make donors and acceptors shallower. A carrier spreads over the cell if its mean weight on the outer half of the atoms is over 60% of that on all. A charge that is only such a carrier isn't counted, and a method that doesn't hold a charge has no value for its levels. A defect that is positive at mid-gap acts as a donor, and one that is negative as an acceptor, while a neutral one may still be a deep trap. There two charges are given where a level lies within 0.1 eV, and a neutral defect's spread carrier counts as given up. The screening length is 2π times the in-plane polarisability. One-electron levels are Kohn–Sham eigenvalues above that method's valence band, aligned by the far atoms with no charge correction. They're among the ten bands on either side of the last filled one, less those that spread over the cell. Without spin or spin–orbit coupling each holds two electrons. HSE06's solid reservoirs have r²SCAN+rVV10's cells, which are scaled to its own minimum unless they hold layers, chains or molecules. In a limit that is rich in one of the host's elements, the monolayer sets the other's, and no further compound is considered. A method in which the monolayer is unstable against its elements has no such limits. Heights count from the bent sheet, and nearest atoms are in Å from the defect's middle, with z along the normal. Moments are Hirshfeld's. A small v is a vacancy.", "notes": ["HSE06 suits metals poorly, so its formation energies that rest on metallic Pd are less sure, though the levels don't rest on that. In HSE06, r²SCAN+rVV10 and rev-vdW-DF2 that metal has a cohesion of about 3.0, 4.4 and 4.0 eV an atom.", "Pd_Mo–v_Te(+1) has opposed moments in HSE06, which favours them, so it may be a broken-symmetry stand-in for the true spin state. Its largest moment is 1.2 μB there, and 1.0 in r²SCAN+rVV10.", "Pd_Mo–v_Te(0) has another spin within 0.05 eV in HSE06, so its spin is undecided.", "Pd_Mo–v_Te(0) has opposed moments in HSE06, which favours them, so it may be a broken-symmetry stand-in for the true spin state. Its largest moment is 1.3 μB there, and 1.1 in r²SCAN+rVV10.", "Pd_Mo–v_Te(-1) is counted, in r²SCAN+rVV10 and the runs that start from it, with a net spin of 1 μB.", "Pd_Mo–v_Te(-1) has another spin within 0.05 eV in HSE06, so its spin is undecided.", "Pd_Mo–v_Te(-1) has opposed moments in HSE06, which favours them, so it may be a broken-symmetry stand-in for the true spin state. Its largest moment is 1.4 μB there, and 1.1 in r²SCAN+rVV10.", "Pd_Mo–v_Te(-2) is counted, in r²SCAN+rVV10 and the runs that start from it, with a net spin of 2 μB.", "Pd_Mo–v_Te(-2) has another spin within 0.05 eV in HSE06, so its spin is undecided.", "Pd_Mo–v_Te(-2) has opposed moments in HSE06, which favours them, so it may be a broken-symmetry stand-in for the true spin state. Its largest moment is 1.4 μB there, and 1.1 in r²SCAN+rVV10.", "In HSE06 the level to the charge +2 lies well inside the valence band, and isn't listed."], "host_values": {"lattice_constants_Å": {"HSE06": [3.512], "r²SCAN+rVV10": [3.54], "rev-vdW-DF2": [3.538]}, "bonds_in_HSE06_Å": {"Mo–Te": [2.7]}, "band_gap_eV": {"HSE06": 1.57, "screened hybrid": 1.9, "r²SCAN+rVV10": 1.17, "rev-vdW-DF2": 1.11, "r²SCAN+rVV10 with spin–orbit coupling": 1.04, "G₀W₀ from r²SCAN, on HSE06's structure": 1.67}, "valence_band_from_the_vacuum_eV": {"HSE06": -5.22, "screened hybrid": -5.4, "r²SCAN+rVV10": -5.08, "rev-vdW-DF2": -5.08, "r²SCAN+rVV10 with spin–orbit coupling": -4.95}, "static_screening_length_in_r²SCAN+rVV10_Å": 67.6, "carriers_trapped_by_the_perfect_sheet": {"about": "In the same cells and methods, the sheet with no defect was searched for a pair of holes or of electrons that traps itself, from joined atoms and broken bonds, and in HSE06 for a single carrier, from a few distortions. A positive depth means that they are lower trapped than in the band, and a negative one that the state is metastable. No barrier to trapping was calculated, and none of this was checked against a measurement.", "states": [{"carriers": "an electron", "structure_in_HSE06": "No bond is made or broken. The largest moment is 0.78 μB, on Mo.", "transition": "(0/-1)", "below_the_conduction_band_eV": {"HSE06": -0.06, "screened hybrid": 0.02}}, {"carriers": "two electrons", "structure_in_HSE06": "No bond is made or broken. The largest moment is 0.80 μB, on Mo.", "transition": "(0/-2)", "below_the_conduction_band_eV": {"HSE06": -0.33, "screened hybrid": -0.24}}]}, "formation_energy_eV_per_formula_unit": {"HSE06": -1.0, "r²SCAN+rVV10": -0.66, "rev-vdW-DF2": -0.53}}, "formation_energy_when_neutral_eV": {"from fcc Pd, bcc Mo and solid Te (P3_121)": {"HSE06": 2.85, "r²SCAN+rVV10": 2.99, "rev-vdW-DF2": 3.07}, "on the two limits": "They are lower bounds, since a guest's own compounds with the host's elements may form first, which can raise them by several eV.", "Mo-rich, with Pd from fcc Pd": {"HSE06": 2.35, "r²SCAN+rVV10": 2.66, "rev-vdW-DF2": 2.8}, "Te-rich, with Pd from fcc Pd": {"HSE06": 1.85, "r²SCAN+rVV10": 2.33, "rev-vdW-DF2": 2.54}}, "energy_to_part_it_into_its_two_neutral_defects_eV": {"HSE06": 1.63, "r²SCAN+rVV10": 1.69, "rev-vdW-DF2": 1.47}, "charge_with_the_Fermi_level_at_mid_gap": {"HSE06": "0 or -1", "screened hybrid": "0", "r²SCAN+rVV10": "0", "rev-vdW-DF2": "0 or -1"}, "charges_stable_within_the_gap": {"HSE06": [1, 0, -1], "screened hybrid": [1, 0, -1]}, "charge_transition_levels": [{"transition": "(+1/0)", "from_the_vacuum_eV": {"HSE06": -4.94, "screened hybrid": -4.87, "r²SCAN+rVV10": -4.92, "rev-vdW-DF2": -4.98, "r²SCAN+rVV10 with spin–orbit coupling": -4.89}, "above_the_valence_band_eV": {"HSE06": 0.28, "screened hybrid": 0.53, "r²SCAN+rVV10": 0.16, "rev-vdW-DF2": 0.1, "r²SCAN+rVV10 with spin–orbit coupling": 0.05}, "below_the_conduction_band_eV": {"HSE06": 1.29, "screened hybrid": 1.37, "r²SCAN+rVV10": 1.01, "rev-vdW-DF2": 1.01, "r²SCAN+rVV10 with spin–orbit coupling": 0.99}}, {"transition": "(0/-1)", "caution": "Some of these results are doubtful; see the notes after them.", "from_the_vacuum_eV": {"HSE06": -4.42, "screened hybrid": -4.32, "r²SCAN+rVV10": -4.37, "rev-vdW-DF2": -4.43, "r²SCAN+rVV10 with spin–orbit coupling": -4.34}, "above_the_valence_band_eV": {"HSE06": 0.79, "screened hybrid": 1.08, "r²SCAN+rVV10": 0.71, "rev-vdW-DF2": 0.65, "r²SCAN+rVV10 with spin–orbit coupling": 0.6}, "below_the_conduction_band_eV": {"HSE06": 0.77, "screened hybrid": 0.82, "r²SCAN+rVV10": 0.47, "rev-vdW-DF2": 0.46, "r²SCAN+rVV10 with spin–orbit coupling": 0.44}, "notes_on_the_results": {"caution": ["At the charge -1, r²SCAN+rVV10 has another shape or spin than HSE06, and rev-vdW-DF2 starts from that."]}}, {"transition": "(-1/-2)", "caution": "Some of these results are doubtful; see the notes after them.", "from_the_vacuum_eV": {"HSE06": -3.47, "screened hybrid": -3.46, "r²SCAN+rVV10": -3.51, "rev-vdW-DF2": -3.5, "r²SCAN+rVV10 with spin–orbit coupling": -3.5}, "above_the_valence_band_eV": {"HSE06": 1.75, "screened hybrid": 1.94, "r²SCAN+rVV10": 1.56, "rev-vdW-DF2": 1.58, "r²SCAN+rVV10 with spin–orbit coupling": 1.45}, "below_the_conduction_band_eV": {"HSE06": -0.18, "screened hybrid": -0.03, "r²SCAN+rVV10": -0.39, "rev-vdW-DF2": -0.48, "r²SCAN+rVV10 with spin–orbit coupling": -0.41}, "notes_on_the_results": {"caution": ["In HSE06 and the screened hybrid the perfect sheet's own level for trapped electrons is deeper than this one or within 0.2 eV of it, so in this step the defect holds them little better, if at all. At the charge -1, r²SCAN+rVV10 has another shape or spin than HSE06, and rev-vdW-DF2 starts from that. At the charge -2, r²SCAN+rVV10 has another shape or spin than HSE06, and rev-vdW-DF2 starts from that."]}}], "agreement_of_the_methods": "HSE06, r²SCAN+rVV10 and rev-vdW-DF2 agree on the sign of the formation energy from the elements, and span 0.22 eV, or 7% of the largest. HSE06, screened hybrid, r²SCAN+rVV10 and rev-vdW-DF2 agree on its charge at mid-gap, though a level lies close to there. From the vacuum, the 4 functionals' (+1/0) levels span 0.11 eV, or 7% of HSE06's gap. From the vacuum, the 4 functionals' (0/-1) levels span 0.11 eV, or 7% of HSE06's gap. From the vacuum, the 4 functionals' (-1/-2) levels span 0.05 eV, or 3% of HSE06's gap.", "states": [{"charge": 1, "method": "HSE06", "net_spin_μB": 3, "structure": "One Te lies 1.79 Å inwards and 0.12 Å sideways from a site of Te, with 2 Mo at 2.56 Å and 1 Pd at 2.62 Å. One Pd lies 0.71 Å sideways from a site of Mo, with 5 Te at 2.60 (×4) and 2.62 Å and 2 Mo at 3.01 Å. A site of Te is empty, and around it Mo–Mo is 4.34 Å, against 3.51 Å in the perfect sheet. Of the host's atoms, these have drawn together: Mo–Mo from 3.51 to 3.13 Å (×2) and Mo–Mo from 3.51 to 3.16 Å (×2).", "largest_moments_μB": ["Mo 1.16", "Mo 1.15", "Mo -0.34", "Mo 0.31", "Mo 0.31", "Mo 0.28", "Mo 0.27"], "Bader_charges_e": ["Te -0.21", "Pd -0.34"], "one_electron_levels_in_the_gap_eV": {"HSE06": ["0.91: up, empty, 62% on Mo, 31% on Te, 7% on Pd", "1.21: up, empty, 63% on Mo, 37% on Te", "1.40 (×2): up, empty, 53% on Mo, 46% on Te", "0.87: down, empty, 72% on Mo, 26% on Te", "0.95: down, empty, 68% on Mo, 30% on Te", "1.14: down, empty, 53% on Mo, 37% on Te, 10% on Pd", "1.36: down, empty, 70% on Mo, 28% on Te", "1.49: down, empty, 63% on Mo, 37% on Te"], "r²SCAN+rVV10 with spin–orbit coupling": ["0.38: empty", "0.48 (×2): empty", "0.69: empty", "0.75: empty", "0.79: empty", "0.93: empty", "0.97: empty", "1.02: empty"]}, "charge_correction_eV": 0.66, "nearest_atoms": ["Te 0.00 0.59 0.00", "Pd 0.00 -2.03 0.00", "Mo 2.17 1.96 0.00", "Mo -2.17 1.96 0.00", "Te 1.89 -2.33 1.76", "Te 1.89 -2.32 -1.76", "Te -1.90 -2.33 1.76", "Te -1.89 -2.32 -1.76", "Mo 1.88 -4.38 0.00", "Mo -1.88 -4.38 0.00", "Te 1.77 3.77 -1.89", "Te -1.77 3.77 -1.90", "Te -1.77 3.77 1.90", "Te 1.77 3.77 1.90", "Te 3.61 0.70 -1.87", "Te -3.61 0.70 -1.87", "Te 3.62 0.70 1.87", "Te -3.61 0.70 1.87", "Mo 3.70 -1.25 0.00", "Mo -3.70 -1.25 0.00", "Te 0.00 -5.33 1.75", "Te 0.00 -5.33 -1.75", "Mo 0.00 4.59 0.00"], "next_states_found": [{"higher_by_eV": {"HSE06": 0.07}, "net_spin_μB": 1, "structure": "One Te lies 1.79 Å inwards and 0.10 Å sideways from a site of Te, with 2 Mo at 2.57 Å and 1 Pd at 2.62 Å. One Pd lies 0.69 Å sideways from a site of Mo, with 5 Te at 2.60 (×4) and 2.62 Å and 2 Mo at 3.02 Å. A site of Te is empty, and around it Mo–Mo is 4.38 Å, against 3.51 Å in the perfect sheet. Of the host's atoms, these have drawn together: Mo–Mo from 3.51 to 3.12 Å (×2) and Mo–Mo from 3.51 to 3.15 Å. Its moments are opposed (a broken-symmetry state), so this isn't a true gap between multiplets."}]}, {"charge": 0, "method": "HSE06", "net_spin_μB": 2, "structure": "One Te lies 1.79 Å inwards and 0.15 Å sideways from a site of Te, with 2 Mo at 2.56 and 2.58 Å and 1 Pd at 2.61 Å. One Pd lies 0.74 Å sideways from a site of Mo, with 5 Te at 2.60 Å and 2 Mo at 2.99 and 3.02 Å. A site of Te is empty, and around it Mo–Mo is 4.28 Å, against 3.51 Å in the perfect sheet. Of the host's atoms, these have drawn together: Mo–Mo from 3.51 to 3.14 Å and Mo–Mo from 3.51 to 3.15 Å.", "largest_moments_μB": ["Mo 1.27", "Mo 1.19", "Mo -0.66", "Mo -0.30", "Mo 0.28", "Mo 0.26", "Mo -0.15"], "Bader_charges_e": ["Te -0.22", "Pd -0.34"], "one_electron_levels_in_the_gap_eV": {"HSE06": ["0.20: up, filled, 65% on Mo, 33% on Te", "0.98: up, empty, 62% on Mo, 31% on Te, 7% on Pd", "1.34: up, empty, 63% on Mo, 37% on Te", "1.49: up, empty, 56% on Te, 41% on Mo", "1.53: up, empty, 63% on Mo, 35% on Te", "0.20: down, filled, 70% on Mo, 28% on Te", "0.95: down, empty, 70% on Mo, 28% on Te", "1.19: down, empty, 53% on Mo, 37% on Te, 10% on Pd", "1.48: down, empty, 66% on Mo, 31% on Te", "1.52: down, empty, 60% on Mo, 40% on Te"], "r²SCAN+rVV10 with spin–orbit coupling": ["0.14: filled", "0.18: filled", "0.46: empty", "0.56: empty", "0.74: empty", "0.86: empty", "0.90: empty", "1.04: empty"]}, "nearest_atoms": ["Te 0.03 0.58 0.00", "Pd -0.02 -2.04 0.00", "Mo 2.14 2.02 0.00", "Mo -2.14 1.97 0.00", "Te -1.90 -2.33 -1.77", "Te -1.90 -2.33 1.77", "Te 1.88 -2.32 -1.75", "Te 1.88 -2.32 1.75", "Mo -1.89 -4.38 0.00", "Mo 1.88 -4.38 0.00", "Te -1.76 3.79 -1.90", "Te -1.76 3.79 1.89", "Te 1.77 3.82 -1.90", "Te 1.77 3.82 1.90", "Te -3.60 0.71 -1.86", "Te -3.60 0.71 1.86", "Te 3.60 0.70 1.85", "Te 3.60 0.70 -1.84", "Mo -3.69 -1.25 0.00", "Mo 3.72 -1.30 0.00", "Te 0.00 -5.33 1.74", "Te 0.00 -5.33 -1.74", "Mo -0.01 4.62 0.00"], "next_states_found": [{"higher_by_eV": {"HSE06": 0.01}, "net_spin_μB": 4, "structure": "One Te lies 1.79 Å inwards and 0.12 Å sideways from a site of Te, with 2 Mo at 2.56 Å and 1 Pd at 2.63 Å. One Pd lies 0.72 Å sideways from a site of Mo, with 5 Te at 2.60 (×4) and 2.63 Å and 2 Mo at 3.00 and 3.04 Å. A site of Te is empty, and around it Mo–Mo is 4.23 Å, against 3.51 Å in the perfect sheet. Of the host's atoms, these have drawn together: Mo–Mo from 3.51 to 3.04 Å and Mo–Mo from 3.51 to 3.14 Å."}, {"higher_by_eV": {"HSE06": 0.08}, "net_spin_μB": 0, "structure": "One Te lies 1.79 Å inwards and 0.13 Å sideways from a site of Te, with 2 Mo at 2.57 Å and 1 Pd at 2.62 Å. One Pd lies 0.72 Å sideways from a site of Mo, with 5 Te at 2.59 (×4) and 2.62 Å and 2 Mo at 3.01 Å. A site of Te is empty, and around it Mo–Mo is 4.33 Å, against 3.51 Å in the perfect sheet. Of the host's atoms, these have drawn together: Mo–Mo from 3.51 to 3.13 Å and Mo–Mo from 3.51 to 3.14 Å. Its moments are opposed (a broken-symmetry state), so this isn't a true gap between multiplets."}]}, {"charge": -1, "method": "HSE06", "net_spin_μB": 3, "structure": "One Te lies 1.78 Å inwards and 0.15 Å sideways from a site of Te, with 2 Mo at 2.56 and 2.58 Å and 1 Pd at 2.63 Å. One Pd lies 0.75 Å sideways from a site of Mo, with 5 Te at 2.60 (×4) and 2.63 Å and 2 Mo at 3.01 Å. A site of Te is empty, and around it Mo–Mo is 4.18 Å, against 3.51 Å in the perfect sheet. Of the host's atoms, these have drawn together: Mo–Mo from 3.51 to 3.06 Å and Mo–Mo from 3.51 to 3.16 Å.", "largest_moments_μB": ["Mo 1.44", "Mo 1.30", "Mo 0.90", "Mo -0.68", "Mo 0.31", "Mo -0.27", "Mo 0.22"], "Bader_charges_e": ["Te -0.23", "Pd -0.33"], "one_electron_levels_in_the_gap_eV": {"HSE06": ["0.02: up, filled, 67% on Mo, 32% on Te", "0.14: up, filled, 69% on Mo, 29% on Te", "0.18: up, filled, 64% on Mo, 34% on Te", "1.35: up, empty, 55% on Mo, 37% on Te, 8% on Pd", "1.48: up, empty, 63% on Mo, 37% on Te", "1.56: up, empty, 57% on Te, 40% on Mo", "0.21: down, filled, 70% on Mo, 29% on Te", "1.24: down, empty, 58% on Mo, 35% on Te, 8% on Pd", "1.38: down, empty, 69% on Mo, 29% on Te"], "r²SCAN+rVV10 with spin–orbit coupling": ["0.15 (×2): filled", "0.18: filled", "0.27: filled", "0.72: empty", "0.80: empty", "0.95: empty", "0.99: empty"]}, "charge_correction_eV": 0.62, "nearest_atoms": ["Te 0.00 0.58 -0.01", "Pd -0.02 -2.05 -0.01", "Mo 2.12 2.03 -0.01", "Mo -2.06 2.13 -0.01", "Te -1.90 -2.36 -1.77", "Te 1.89 -2.32 -1.76", "Te -1.90 -2.36 1.75", "Te 1.88 -2.31 1.74", "Mo 1.88 -4.38 0.00", "Mo -1.88 -4.42 0.00", "Te -3.51 0.67 1.77", "Te -3.51 0.67 -1.78", "Te 1.77 3.84 1.88", "Te 3.59 0.71 1.83", "Te 1.77 3.85 -1.89", "Te 3.59 0.71 -1.84", "Te -1.74 3.87 1.93", "Te -1.74 3.88 -1.94", "Mo 3.72 -1.30 -0.01", "Te 0.01 -5.34 -1.75", "Te 0.01 -5.34 1.75", "Mo -3.74 -1.41 -0.01", "Mo 0.00 4.67 -0.01"], "next_states_found": [{"higher_by_eV": {"HSE06": 0.01}, "net_spin_μB": 1, "structure": "One Te lies 1.78 Å inwards and 0.18 Å sideways from a site of Te, with 2 Mo at 2.57 Å and 1 Pd at 2.61 Å. One Pd lies 0.76 Å sideways from a site of Mo, with 5 Te at 2.60 Å and 2 Mo at 3.00 Å. A site of Te is empty, and around it Mo–Mo is 4.23 Å, against 3.51 Å in the perfect sheet. Of the host's atoms, these have drawn together: Mo–Mo from 3.51 to 3.15 Å (×2). Its moments are opposed (a broken-symmetry state), so this isn't a true gap between multiplets."}]}, {"charge": -2, "method": "HSE06", "net_spin_μB": 0, "structure": "One Te lies 1.78 Å inwards and 0.13 Å sideways from a site of Te, with 2 Mo at 2.60 Å and 1 Pd at 2.64 Å. One Pd lies 0.74 Å sideways from a site of Mo, with 5 Te at 2.59 (×4) and 2.64 Å and 2 Mo at 3.01 Å. A site of Te is empty, and around it Mo–Mo is 4.33 Å, against 3.51 Å in the perfect sheet. Of the host's atoms, these have drawn together: Mo–Mo from 3.51 to 3.13 Å (×2).", "largest_moments_μB": ["Mo 1.40", "Mo -1.40", "Mo 0.68", "Mo -0.68", "Mo 0.14", "Mo -0.14", "Mo 0.14"], "Bader_charges_e": ["Te -0.31", "Pd -0.32"], "one_electron_levels_in_the_gap_eV": {"HSE06": ["0.25: up, filled, 67% on Mo, 31% on Te", "0.35: up, filled, 67% on Mo, 31% on Te", "0.43: up, filled, 54% on Mo, 45% on Te", "1.35: up, empty, 55% on Mo, 37% on Te, 8% on Pd", "0.25: down, filled, 67% on Mo, 31% on Te", "0.35: down, filled, 67% on Mo, 31% on Te", "0.43: down, filled, 54% on Mo, 45% on Te", "1.35: down, empty, 55% on Mo, 37% on Te, 8% on Pd"], "r²SCAN+rVV10 with spin–orbit coupling": ["0.19 (×2): filled", "0.25: filled", "0.43: filled", "0.62: filled", "0.90: empty"]}, "charge_correction_eV": 2.54, "nearest_atoms": ["Te 0.00 0.60 0.01", "Pd 0.00 -2.05 0.01", "Te 1.89 -2.32 1.76", "Te -1.89 -2.32 1.76", "Te 1.88 -2.32 -1.74", "Te -1.88 -2.32 -1.74", "Mo -2.16 2.03 0.01", "Mo 2.16 2.03 0.01", "Mo -1.89 -4.39 0.00", "Mo 1.89 -4.39 0.00", "Te -1.76 3.82 -1.89", "Te 1.76 3.82 -1.89", "Te -1.76 3.83 1.90", "Te 1.76 3.83 1.90", "Te 3.59 0.69 -1.84", "Te -3.59 0.69 -1.84", "Te 3.59 0.69 1.84", "Te -3.59 0.69 1.84", "Te 0.00 -5.33 1.74", "Te 0.00 -5.33 -1.74", "Mo 3.72 -1.32 0.00", "Mo -3.72 -1.32 0.00", "Mo 0.00 4.64 0.00"], "next_states_found": [{"higher_by_eV": {"HSE06": 0.03}, "net_spin_μB": 2, "structure": "One Te lies 1.78 Å inwards and 0.14 Å sideways from a site of Te, with 2 Mo at 2.58 Å and 1 Pd at 2.67 Å. One Pd lies 0.78 Å sideways from a site of Mo, with 5 Te at 2.59 (×4) and 2.67 Å and 2 Mo at 2.99 Å. A site of Te is empty, and around it Mo–Mo is 4.23 Å, against 3.51 Å in the perfect sheet. Of the host's atoms, these have drawn together: Mo–Mo from 3.51 to 3.12 Å and Mo–Mo from 3.51 to 3.13 Å. Its moments are opposed (a broken-symmetry state), so this isn't a true gap between multiplets."}, {"higher_by_eV": {"HSE06": 0.04}, "net_spin_μB": 4, "structure": "One Te lies 1.78 Å inwards and 0.08 Å sideways from a site of Te, with 2 Mo at 2.58 Å and 1 Pd at 2.65 Å. One Pd lies 0.70 Å sideways from a site of Mo, with 5 Te at 2.59 (×4) and 2.65 Å and 2 Mo at 3.03 Å. A site of Te is empty, and around it Mo–Mo is 4.44 Å, against 3.51 Å in the perfect sheet. Of the host's atoms, these have drawn together: Mo–Mo from 3.51 to 3.06 Å and Mo–Mo from 3.51 to 3.07 Å. Its moments are opposed (a broken-symmetry state), so this isn't a true gap between multiplets."}]}], "lowest_neutral_shapes_of_the_search": [{"method": "r²SCAN+rVV10, roughly, in the small cell", "above_the_lowest_eV": 0.0, "net_spin_μB": 2, "structure": "One Te lies 1.75 Å inwards and 0.12 Å sideways from a site of Te, with 2 Mo at 2.55 and 2.61 Å and 1 Pd at 2.63 Å. One Pd lies 0.70 Å sideways from a site of Mo, with 5 Te at 2.60 (×4) and 2.63 Å and 2 Mo at 2.97 and 3.07 Å. A site of Te is empty, and around it Mo–Mo is 4.36 Å, against 3.54 Å in the perfect sheet. Of the host's atoms, these have drawn together: Mo–Mo from 3.54 to 3.08 Å and Mo–Mo from 3.54 to 3.17 Å."}, {"method": "r²SCAN+rVV10, roughly, in the small cell", "above_the_lowest_eV": 0.28, "net_spin_μB": 2, "structure": "One Pd lies 0.14 Å along the normal and 0.53 Å sideways from a site of Mo, with 5 Te at 2.60 (×2), 2.62 (×2) and 2.75 Å and 2 Mo at 3.11 and 3.21 Å. A site of Te is empty, and around it Mo–Mo is 3.79 Å, against 3.54 Å in the perfect sheet. The two sites are 2.71 Å apart."}, {"method": "r²SCAN+rVV10, roughly, in the small cell", "above_the_lowest_eV": 0.51, "net_spin_μB": 2, "structure": "One Te lies in the sheet's middle plane, in a hollow, with 2 Mo at 2.51 Å and 1 Pd at 2.52 Å. One Pd lies 1.03 Å sideways from a site of Mo, with 5 Te at 2.52 and 2.63 (×4) Å and 2 Mo at 2.91 Å. A site of Te is empty, and around it Mo–Mo is 3.02 Å, against 3.54 Å in the perfect sheet. A site of Te is empty, and around it Mo–Mo is 3.02 Å, against 3.54 Å in the perfect sheet. Of the host's atoms, these have drawn together: Mo–Mo from 3.54 to 3.02 Å, Mo–Mo from 3.54 to 3.08 Å and Mo–Mo from 3.54 to 3.09 Å."}], "run_times": ["r²SCAN+rVV10 single point in our DFT code (36 atoms): 14 s on 4 vCPUs (AMD EPYC).", "r²SCAN+rVV10 rough relaxations of the search, up to eight in turn, in our DFT code, 25 runs (35 atoms): 53 to 1,671 s each on 4 vCPUs (AMD EPYC 9755).", "relaxations with a learned potential, and not DFT (35 atoms): 5 s on one shared H100.", "r²SCAN+rVV10 single point in our DFT code, 7 runs (107 to 108 atoms): 43 to 336 s each on 16 vCPUs (AMD EPYC, AMD EPYC 9755).", "r²SCAN+rVV10 relaxation in our DFT code, 22 runs (107 atoms): 138 to 821 s each on 16 vCPUs (AMD EPYC 9755, Intel Xeon 6975P-C).", "HSE06 single point in our DFT code (108 atoms): 14 s on one H100.", "HSE06 relaxation in our DFT code, 17 runs (107 atoms): 15 to 51 s each on one H100.", "HSE06 search for a lower electronic state in our DFT code, 7 runs (107 atoms): 51 to 56 s each on one H100.", "r²SCAN+rVV10 search for a lower electronic state in our DFT code, 9 runs (107 atoms): 783 to 3,144 s each on 16 vCPUs (AMD EPYC 9755).", "screened hybrid single point in our DFT code (108 atoms): 31 s on one H200.", "screened hybrid single point with a search for a lower electronic state in our DFT code, 5 runs (107 atoms): 134 to 155 s each on one H100.", "rev-vdW-DF2 single point in our DFT code (108 atoms): 26 s on 16 vCPUs (AMD EPYC).", "rev-vdW-DF2 relaxation with a search for a lower electronic state in our DFT code, 5 runs (107 atoms): 468 to 528 s each on 16 vCPUs (AMD EPYC 9755).", "r²SCAN+rVV10 spin–orbit single point in our DFT code (108 atoms): 15 s on one H200.", "r²SCAN+rVV10 spin–orbit single point with a search for a lower electronic state in our DFT code, 5 runs (107 atoms): 53 to 67 s each on one H100."]}